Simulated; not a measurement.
{"material": "amorphous Al₀.₆Si₀.₄O₀.₆₈N₀.₆₈ on 4H-SiC", "family": "amorphous insulators on GaN and silicon carbide", "design": {"channel": "4H-SiC", "host": "Al", "guest": "Si", "share": 0.4, "nitrogen": 0.5}, "what": "one periodic stack of amorphous Al₀.₆Si₀.₄O₀.₆₈N₀.₆₈ and 4H-SiC(0001), with two interfaces", "formula": "Al31C120H24N41O39Si141", "method": "Quenched from the melt with the learned potential PET-MAD, and partly relaxed in r²SCAN with the channel's inner planes held. The barriers use this stack's line-up, HSE06 edges for the channel, and dielectric-dependent PBE0 edges for the vibrating glass. The channel is two mirrored halves, whose backs are capped with hydrogen and face each other across a gap.", "check_against_measurements": {"summary": "Barriers for holes were compared with 18 photoemission values from three groups, mostly of simple oxides on GaN. A change of insulator within one group's values was 0.63 eV off, against 1.03 eV for predicting no change, but among the metal oxides alone it was hardly better than predicting no change. Barriers for electrons failed the same check (1.6 eV off, no better than no change), and oxynitrides, the interface's own dipole and the other properties are unchecked.", "properties": {"barrier for holes": {"bar": "missed, with an error in a change of 0.63 eV, where 0.5 was allowed and predicting no change gives 1.03", "least_change_taken_as_resolved": "0.65 eV"}}, "failed": {"barrier for electrons": "an error in a change of 1.63 eV, against a bar of 0.50 and 1.60 for predicting no change"}}, "known_limit": "Against 12 measured cases on GaN and SiC, ten of this method's conduction edges were within about 0.8 eV, as often high as low. MgO's was about 3 eV too low, and that of an oxide of Al and Ti 1.5 eV too high. So a change in the barrier for electrons between insulators was no better than predicting none.", "caveats": ["By our own rule, a cell is partly crystallised if its cations' strongest Bragg peak is over half a perfect crystal's. Glassy ones have 0.15 to 0.4 of it, and some lie between.", "The hybrid's gaps of these glasses can miss those of real films by about 2 eV either way. Silica's is 9.9 eV against a measured 8.9 (Afanas'ev and Stesmans, 2000), and MgO's barriers on GaN are 2.3 eV for holes and 0.1 for electrons, against a measured 1.2 and 2.8 (Supardan and colleagues, 2019)."], "against_photoemission": "This very pair wasn't compared. In the check's Al₂O₃ on 4H-SiC, the insulator's conduction edge over the channel's valence edge is 0.82 eV below one group's measured value, and the barrier for holes is 0.71 eV above one group's measured value. Nitrogen moves the valence edge, and this design may miss by another amount.", "quench_ps": 13.8, "partly_crystallised": false, "strongest_bragg_peak_of_the_cations": 0.199, "barriers_ev": {"electrons": 0.739, "holes": 1.644}, "r2scan_gap_at_one_k_point_ev": 3.02, "largest_force_left_ev_angstrom": 0.071, "structure_from_learned_potential": {"lattice_angstrom": [[9.228, 5.328, 0.0], [-9.228, 5.328, 0.0], [0.0, 0.0, 44.509]], "sites_fractional": [["Si", 0.9997, 0.5005, 0.6134], ["Si", 0.1642, 0.8296, 0.6137], ["Si", 0.0013, 0.0001, 0.6168], ["Si", 0.1722, 0.3354, 0.6175], ["Si", 0.3326, 0.6686, 0.6153], ["Si", 0.3265, 0.1594, 0.6145], ["Si", 0.4984, 0.4986, 0.6152], ["Si", 0.6554, 0.827, 0.6179], ["Si", 0.5032, 0.0067, 0.6158], ["Si", 0.6687, 0.3366, 0.6157], ["Si", 0.8327, 0.6749, 0.6154], ["Si", 0.8327, 0.1717, 0.6199], ["C", 0.1649, 0.665, 0.6005], ["C", 0.3322, 0.997, 0.601], ["C", 0.1649, 0.1667, 0.6016], ["C", 0.3343, 0.5015, 0.6014], ["C", 0.4982, 0.8371, 0.6014], ["C", 0.4971, 0.3296, 0.6022], ["C", 0.6636, 0.6664, 0.6015], ["C", 0.8299, 0.9995, 0.6054], ["C", 0.6699, 0.1711, 0.6015], ["C", 0.8334, 0.5053, 0.6017], ["C", 0.0001, 0.835, 0.6008], ["C", 0.0012, 0.3325, 0.6032], ["Si", 0.1665, 0.6663, 0.5585], ["Si", 0.3334, 0.9993, 0.5587], ["Si", 0.1661, 0.1668, 0.5593], ["Si", 0.3336, 0.5002, 0.5592], ["Si", 0.5001, 0.8343, 0.5593], ["Si", 0.4995, 0.3324, 0.5593], ["Si", 0.6659, 0.667, 0.5592], ["Si", 0.8322, 0.0003, 0.5608], ["Si", 0.6678, 0.1674, 0.5594], ["Si", 0.833, 0.5009, 0.559], ["Si", 0.9997, 0.8336, 0.5588], ["Si", 0.9999, 0.3322, 0.5599], ["C", 0.1667, 0.5, 0.5451], ["C", 0.3333, 0.8333, 0.5451], ["C", 0.1667, 1.0, 0.5451], ["C", 0.3333, 0.3333, 0.5451], ["C", 0.5, 0.6667, 0.5451], ["C", 0.5, 0.1667, 0.5451], ["C", 0.6667, 0.5, 0.5451], ["C", 0.8333, 0.8333, 0.5451], ["C", 0.6667, 1.0, 0.5451], ["C", 0.8333, 0.3333, 0.5451], ["C", 0.0, 0.6667, 0.5451], ["C", 0.0, 0.1667, 0.5451], ["Si", 0.1667, 0.5, 0.5026], ["Si", 0.3333, 0.8333, 0.5026], ["Si", 0.1667, 1.0, 0.5026], ["Si", 0.3333, 0.3333, 0.5026], ["Si", 0.5, 0.6667, 0.5026], ["Si", 0.5, 0.1667, 0.5026], ["Si", 0.6667, 0.5, 0.5026], ["Si", 0.8333, 0.8333, 0.5026], ["Si", 0.6667, 1.0, 0.5026], ["Si", 0.8333, 0.3333, 0.5026], ["Si", 0.0, 0.6667, 0.5026], ["Si", 0.0, 0.1667, 0.5026], ["C", 0.1667, 0.6667, 0.4884], ["C", 0.3333, 0.0, 0.4884], ["C", 0.1667, 0.1667, 0.4884], ["C", 0.3333, 0.5, 0.4884], ["C", 0.5, 0.8333, 0.4884], ["C", 0.5, 0.3333, 0.4884], ["C", 0.6667, 0.6667, 0.4884], ["C", 0.8333, 0.0, 0.4884], ["C", 0.6667, 0.1667, 0.4884], ["C", 0.8333, 0.5, 0.4884], ["C", 0.0, 0.8333, 0.4884], ["C", 0.0, 0.3333, 0.4884], ["Si", 0.1667, 0.6667, 0.446], ["Si", 0.3333, 0.0, 0.446], ["Si", 0.1667, 0.1667, 0.446], ["Si", 0.3333, 0.5, 0.446], ["Si", 0.5, 0.8333, 0.446], ["Si", 0.5, 0.3333, 0.446], ["Si", 0.6667, 0.6667, 0.446], ["Si", 0.8333, 0.0, 0.446], ["Si", 0.6667, 0.1667, 0.446], ["Si", 0.8333, 0.5, 0.446], ["Si", 0.0, 0.8333, 0.446], ["Si", 0.0, 0.3333, 0.446], ["C", 1.0, 0.5, 0.432], ["C", 0.1667, 0.8333, 0.432], ["C", 0.0, 0.0, 0.432], ["C", 0.1667, 0.3333, 0.432], ["C", 0.3333, 0.6667, 0.432], ["C", 0.3333, 0.1667, 0.432], ["C", 0.5, 0.5, 0.432], ["C", 0.6667, 0.8333, 0.432], ["C", 0.5, 1.0, 0.432], ["C", 0.6667, 0.3333, 0.432], ["C", 0.8333, 0.6667, 0.432], ["C", 0.8333, 0.1667, 0.432], ["Si", 1.0, 0.5, 0.3894], ["Si", 0.1667, 0.8333, 0.3894], ["Si", 0.0, 0.0, 0.3894], ["Si", 0.1667, 0.3333, 0.3894], ["Si", 0.3333, 0.6667, 0.3894], ["Si", 0.3333, 0.1667, 0.3894], ["Si", 0.5, 0.5, 0.3894], ["Si", 0.6667, 0.8333, 0.3894], ["Si", 0.5, 1.0, 0.3894], ["Si", 0.6667, 0.3333, 0.3894], ["Si", 0.8333, 0.6667, 0.3894], ["Si", 0.8333, 0.1667, 0.3894], ["C", 0.1667, 0.6667, 0.3753], ["C", 0.3333, 0.0, 0.3753], ["C", 0.1667, 0.1667, 0.3753], ["C", 0.3333, 0.5, 0.3753], ["C", 0.5, 0.8333, 0.3753], ["C", 0.5, 0.3333, 0.3753], ["C", 0.6667, 0.6667, 0.3753], ["C", 0.8333, 0.0, 0.3753], ["C", 0.6667, 0.1667, 0.3753], ["C", 0.8333, 0.5, 0.3753], ["C", 0.0, 0.8333, 0.3753], ["C", 0.0, 0.3333, 0.3753], ["H", 0.1667, 0.6667, 0.3512], ["H", 0.3333, 0.0, 0.3512], ["H", 0.1667, 0.1667, 0.3512], ["H", 0.3333, 0.5, 0.3512], ["H", 0.5, 0.8333, 0.3512], ["H", 0.5, 0.3333, 0.3512], ["H", 0.6667, 0.6667, 0.3512], ["H", 0.8333, 0.0, 0.3512], ["H", 0.6667, 0.1667, 0.3512], ["H", 0.8333, 0.5, 0.3512], ["H", 0.0, 0.8333, 0.3512], ["H", 0.0, 0.3333, 0.3512], ["Si", 0.9996, 0.5013, 0.0025], ["Si", 0.1746, 0.8465, 0.9988], ["Si", 0.0014, 0.0072, 0.9984], ["Si", 0.1703, 0.3488, 0.999], ["Si", 0.339, 0.6787, 0.9996], ["Si", 0.3354, 0.1755, 0.0018], ["Si", 0.5006, 0.5058, 0.001], ["Si", 0.6698, 0.8342, 0.9982], ["Si", 0.502, 0.0099, 0.9998], ["Si", 0.6703, 0.341, 0.0006], ["Si", 0.8492, 0.6734, 0.9984], ["Si", 0.8345, 0.1708, 0.9986], ["C", 0.1688, 0.6745, 0.0133], ["C", 0.3366, 0.0086, 0.0147], ["C", 0.1681, 0.1761, 0.0127], ["C", 0.3372, 0.5099, 0.0146], ["C", 0.506, 0.8429, 0.0133], ["C", 0.5016, 0.3396, 0.0144], ["C", 0.6735, 0.6692, 0.0128], ["C", 0.8347, 0.0032, 0.0127], ["C", 0.6696, 0.1728, 0.0142], ["C", 0.8355, 0.5045, 0.0153], ["C", 0.0067, 0.8437, 0.0132], ["C", 0.0014, 0.335, 0.0147], ["Si", 0.1672, 0.6685, 0.0562], ["Si", 0.3337, 0.0012, 0.0569], ["Si", 0.1662, 0.1682, 0.0561], ["Si", 0.3338, 0.5019, 0.0567], ["Si", 0.5015, 0.8353, 0.056], ["Si", 0.5003, 0.3343, 0.057], ["Si", 0.6681, 0.667, 0.0559], ["Si", 0.8333, 0.0004, 0.0558], ["Si", 0.6675, 0.1675, 0.0564], ["Si", 0.8334, 0.5006, 0.057], ["Si", 0.0009, 0.8351, 0.056], ["Si", 0.0, 0.3328, 0.0567], ["C", 0.1667, 0.5, 0.0706], ["C", 0.3333, 0.8333, 0.0706], ["C", 0.1667, 1.0, 0.0706], ["C", 0.3333, 0.3333, 0.0706], ["C", 0.5, 0.6667, 0.0706], ["C", 0.5, 0.1667, 0.0706], ["C", 0.6667, 0.5, 0.0706], ["C", 0.8333, 0.8333, 0.0706], ["C", 0.6667, 1.0, 0.0706], ["C", 0.8333, 0.3333, 0.0706], ["C", 0.0, 0.6667, 0.0706], ["C", 0.0, 0.1667, 0.0706], ["Si", 0.1667, 0.5, 0.1131], ["Si", 0.3333, 0.8333, 0.1131], ["Si", 0.1667, 1.0, 0.1131], ["Si", 0.3333, 0.3333, 0.1131], ["Si", 0.5, 0.6667, 0.1131], ["Si", 0.5, 0.1667, 0.1131], ["Si", 0.6667, 0.5, 0.1131], ["Si", 0.8333, 0.8333, 0.1131], ["Si", 0.6667, 1.0, 0.1131], ["Si", 0.8333, 0.3333, 0.1131], ["Si", 0.0, 0.6667, 0.1131], ["Si", 0.0, 0.1667, 0.1131], ["C", 0.1667, 0.6667, 0.1273], ["C", 0.3333, 0.0, 0.1273], ["C", 0.1667, 0.1667, 0.1273], ["C", 0.3333, 0.5, 0.1273], ["C", 0.5, 0.8333, 0.1273], ["C", 0.5, 0.3333, 0.1273], ["C", 0.6667, 0.6667, 0.1273], ["C", 0.8333, 0.0, 0.1273], ["C", 0.6667, 0.1667, 0.1273], ["C", 0.8333, 0.5, 0.1273], ["C", 0.0, 0.8333, 0.1273], ["C", 0.0, 0.3333, 0.1273], ["Si", 0.1667, 0.6667, 0.1697], ["Si", 0.3333, 0.0, 0.1697], ["Si", 0.1667, 0.1667, 0.1697], ["Si", 0.3333, 0.5, 0.1697], ["Si", 0.5, 0.8333, 0.1697], ["Si", 0.5, 0.3333, 0.1697], ["Si", 0.6667, 0.6667, 0.1697], ["Si", 0.8333, 0.0, 0.1697], ["Si", 0.6667, 0.1667, 0.1697], ["Si", 0.8333, 0.5, 0.1697], ["Si", 0.0, 0.8333, 0.1697], ["Si", 0.0, 0.3333, 0.1697], ["C", 1.0, 0.5, 0.1837], ["C", 0.1667, 0.8333, 0.1837], ["C", 0.0, 0.0, 0.1837], ["C", 0.1667, 0.3333, 0.1837], ["C", 0.3333, 0.6667, 0.1837], ["C", 0.3333, 0.1667, 0.1837], ["C", 0.5, 0.5, 0.1837], ["C", 0.6667, 0.8333, 0.1837], ["C", 0.5, 1.0, 0.1837], ["C", 0.6667, 0.3333, 0.1837], ["C", 0.8333, 0.6667, 0.1837], ["C", 0.8333, 0.1667, 0.1837], ["Si", 1.0, 0.5, 0.2263], ["Si", 0.1667, 0.8333, 0.2263], ["Si", 0.0, 0.0, 0.2263], ["Si", 0.1667, 0.3333, 0.2263], ["Si", 0.3333, 0.6667, 0.2263], ["Si", 0.3333, 0.1667, 0.2263], ["Si", 0.5, 0.5, 0.2263], ["Si", 0.6667, 0.8333, 0.2263], ["Si", 0.5, 1.0, 0.2263], ["Si", 0.6667, 0.3333, 0.2263], ["Si", 0.8333, 0.6667, 0.2263], ["Si", 0.8333, 0.1667, 0.2263], ["C", 0.1667, 0.6667, 0.2405], ["C", 0.3333, 0.0, 0.2405], ["C", 0.1667, 0.1667, 0.2405], ["C", 0.3333, 0.5, 0.2405], ["C", 0.5, 0.8333, 0.2405], ["C", 0.5, 0.3333, 0.2405], ["C", 0.6667, 0.6667, 0.2405], ["C", 0.8333, 0.0, 0.2405], ["C", 0.6667, 0.1667, 0.2405], ["C", 0.8333, 0.5, 0.2405], ["C", 0.0, 0.8333, 0.2405], ["C", 0.0, 0.3333, 0.2405], ["H", 0.1667, 0.6667, 0.2645], ["H", 0.3333, 0.0, 0.2645], ["H", 0.1667, 0.1667, 0.2645], ["H", 0.3333, 0.5, 0.2645], ["H", 0.5, 0.8333, 0.2645], ["H", 0.5, 0.3333, 0.2645], ["H", 0.6667, 0.6667, 0.2645], ["H", 0.8333, 0.0, 0.2645], ["H", 0.6667, 0.1667, 0.2645], ["H", 0.8333, 0.5, 0.2645], ["H", 0.0, 0.8333, 0.2645], ["H", 0.0, 0.3333, 0.2645], ["O", 0.4105, 0.3468, 0.9064], ["N", 0.1827, 0.3766, 0.9603], ["N", 0.5375, 0.3374, 0.8064], ["N", 0.5177, 0.5259, 0.8575], ["N", 0.4809, 0.3164, 0.6949], ["N", 0.9346, 0.3361, 0.8018], ["O", 0.399, 0.8595, 0.8974], ["Al", 0.2317, 0.5528, 0.73], ["Al", 0.0173, 0.8532, 0.8719], ["N", 0.3412, 0.6248, 0.7654], ["Al", 0.6565, 0.2009, 0.8749], ["O", 0.9097, 0.6691, 0.8715], ["Al", 0.7458, 0.51, 0.9427], ["O", 0.2596, 0.4012, 0.8057], ["N", 0.5053, 0.869, 0.7005], ["N", 0.8216, 0.1903, 0.6592], ["Al", 0.6035, 0.7862, 0.7872], ["Si", 0.8358, 0.799, 0.6834], ["O", 0.6402, 0.8452, 0.864], ["Si", 0.5809, 0.4665, 0.8865], ["Al", 0.3988, 0.5019, 0.7807], ["Al", 0.7566, 0.9599, 0.7331], ["Al", 0.3225, 0.3393, 0.9443], ["Al", 0.0701, 0.0148, 0.7275], ["N", 0.6231, 0.8117, 0.6557], ["Si", 0.8497, 0.5197, 0.8545], ["O", 0.5672, 0.6159, 0.7996], ["Si", 0.3556, 0.8668, 0.7156], ["O", 0.0691, 0.3858, 0.7463], ["O", 0.9161, 0.6351, 0.7572], ["N", 0.6839, 0.3521, 0.6548], ["O", 0.3315, 0.9945, 0.6975], ["N", 0.0007, 0.845, 0.7013], ["O", 0.1551, 0.8143, 0.6514], ["Al", 0.4779, 0.6755, 0.8733], ["Si", 0.0895, 0.1302, 0.8396], ["Al", 0.3435, 0.7292, 0.9257], ["Si", 0.2503, 0.9377, 0.7755], ["Al", 0.112, 0.5067, 0.8856], ["N", 0.9568, 0.9785, 0.8574], ["N", 0.3465, 0.0723, 0.908], ["O", 0.3341, 0.1824, 0.9626], ["Si", 0.329, 0.7612, 0.7812], ["N", 0.7696, 0.1219, 0.8541], ["N", 0.8332, 0.5451, 0.8161], ["Al", 0.6234, 0.5174, 0.8237], ["Al", 0.7696, 0.3419, 0.7973], ["N", 0.1416, 0.6217, 0.9208], ["Al", 0.5888, 0.1131, 0.7579], ["N", 0.6687, 0.3394, 0.9618], ["N", 0.8594, 0.0301, 0.9088], ["O", 0.4995, 0.488, 0.6522], ["O", 0.1527, 0.9653, 0.7538], ["Al", 0.5638, 0.6102, 0.7263], ["Si", 0.9279, 0.9661, 0.7891], ["Al", 0.0759, 0.3137, 0.7855], ["N", 0.6784, 0.3914, 0.8689], ["N", 0.0083, 0.3424, 0.9122], ["N", 0.7111, 0.3403, 0.759], ["O", 0.192, 0.887, 0.8647], ["Si", 0.9969, 0.0131, 0.925], ["N", 0.0561, 0.1298, 0.802], ["N", 0.1665, 0.7575, 0.7898], ["O", 0.9502, 0.828, 0.7984], ["Si", 0.6606, 0.1842, 0.9488], ["O", 0.9964, 0.5023, 0.6517], ["Al", 0.2907, 0.4185, 0.8464], ["N", 0.4746, 0.4327, 0.7507], ["N", 0.7232, 0.6328, 0.704], ["O", 0.1949, 0.3357, 0.6533], ["Si", 0.4588, 0.7194, 0.6772], ["N", 0.7337, 0.1188, 0.7334], ["Al", 0.1585, 0.6607, 0.6705], ["O", 0.6657, 0.8087, 0.9621], ["Si", 0.8407, 0.359, 0.6703], ["Si", 0.3514, 0.9591, 0.8796], ["Al", 0.4673, 0.1534, 0.6738], ["O", 0.6308, 0.133, 0.798], ["N", 0.2728, 0.1978, 0.8544], ["O", 0.9983, 0.0143, 0.9612], ["N", 0.6706, 0.5751, 0.9151], ["O", 0.3125, 0.1268, 0.6515], ["O", 0.1561, 0.1623, 0.9152], ["Al", 0.0499, 0.7435, 0.9375], ["Si", 0.3799, 0.2654, 0.7267], ["O", 0.9218, 0.9899, 0.7518], ["Si", 0.3423, 0.035, 0.9461], ["O", 0.3084, 0.0431, 0.8033], ["O", 0.9912, 0.4798, 0.9664], ["O", 0.5185, 0.0361, 0.6527], ["N", 0.3894, 0.9176, 0.7558], ["Al", 0.6348, 0.4763, 0.6762], ["N", 0.8102, 0.1693, 0.9605], ["N", 0.6994, 0.1826, 0.9124], ["O", 0.4786, 0.8363, 0.8056], ["O", 0.9567, 0.4503, 0.8602], ["O", 0.8242, 0.6912, 0.6524], ["N", 0.485, 0.0714, 0.8539], ["O", 0.4848, 0.4945, 0.9629], ["O", 0.0147, 0.8744, 0.913], ["N", 0.884, 0.6674, 0.9611], ["Al", 0.1554, 0.9612, 0.6735], ["N", 0.4955, 0.042, 0.9609], ["O", 0.7653, 0.9288, 0.7996], ["O", 0.3506, 0.6938, 0.9638], ["N", 0.8788, 0.4447, 0.7041], ["O", 0.4673, 0.6693, 0.9138], ["N", 0.3168, 0.6691, 0.653], ["O", 0.6367, 0.7796, 0.7481], ["Al", 0.3277, 0.3727, 0.6805], ["Si", 0.8024, 0.9867, 0.8707], ["Al", 0.5962, 0.0118, 0.8281], ["Al", 0.6763, 0.9962, 0.6766], ["Al", 0.5893, 0.6601, 0.9383], ["Si", 0.9728, 0.6883, 0.7906], ["O", 0.4414, 0.1858, 0.7509], ["Al", 0.933, 0.2878, 0.84], ["Si", 0.2889, 0.183, 0.8928], ["O", 0.0874, 0.2784, 0.852], ["Si", 0.559, 0.3441, 0.7683], ["Si", 0.858, 0.1843, 0.922], ["O", 0.0183, 0.9853, 0.6529], ["O", 0.8075, 0.9365, 0.6962], ["N", 0.2103, 0.1983, 0.7136], ["N", 0.2023, 0.6954, 0.711], ["Al", 0.9055, 0.6353, 0.7183], ["Al", 0.4129, 0.1711, 0.8286], ["N", 0.3964, 0.5611, 0.702], ["Al", 0.8602, 0.3242, 0.7362], ["N", 0.1993, 0.8805, 0.9601], ["N", 0.2816, 0.564, 0.8655], ["Si", 0.0879, 0.4529, 0.9417]]}, "structure_after_r2scan": {"lattice_angstrom": [[9.228, 5.328, 0.0], [-9.228, 5.328, 0.0], [0.0, 0.0, 44.509]], "sites_fractional": [["Si", 0.997, 0.4965, 0.6135], ["Si", 0.1617, 0.8259, 0.6138], ["Si", 0.9989, 0.9959, 0.6171], ["Si", 0.1701, 0.3316, 0.6173], ["Si", 0.3301, 0.6648, 0.6152], ["Si", 0.3236, 0.155, 0.6144], ["Si", 0.4964, 0.4945, 0.6149], ["Si", 0.6527, 0.823, 0.6177], ["Si", 0.5006, 0.0028, 0.6156], ["Si", 0.6667, 0.3328, 0.6157], ["Si", 0.8302, 0.671, 0.6153], ["Si", 0.83, 0.1666, 0.6198], ["C", 0.1625, 0.6615, 0.6006], ["C", 0.3299, 0.9934, 0.601], ["C", 0.1624, 0.1632, 0.6017], ["C", 0.3327, 0.4984, 0.6015], ["C", 0.4961, 0.8337, 0.6014], ["C", 0.495, 0.3258, 0.6023], ["C", 0.6616, 0.6628, 0.6015], ["C", 0.828, 0.9956, 0.6055], ["C", 0.6679, 0.1675, 0.6015], ["C", 0.8316, 0.5021, 0.6017], ["C", 0.9981, 0.8317, 0.6009], ["C", 0.9992, 0.3292, 0.6033], ["Si", 0.166, 0.6658, 0.5585], ["Si", 0.3329, 0.9986, 0.5588], ["Si", 0.1656, 0.1661, 0.5593], ["Si", 0.3333, 0.4997, 0.5593], ["Si", 0.4997, 0.8337, 0.5593], ["Si", 0.499, 0.3315, 0.5593], ["Si", 0.6656, 0.6663, 0.5592], ["Si", 0.832, 0.9995, 0.5608], ["Si", 0.6674, 0.1667, 0.5594], ["Si", 0.8329, 0.5006, 0.5591], ["Si", 0.9994, 0.833, 0.5589], ["Si", 0.9996, 0.3316, 0.5599], ["C", 0.1667, 0.5, 0.5451], ["C", 0.3333, 0.8333, 0.5451], ["C", 0.1667, 1.0, 0.5451], ["C", 0.3333, 0.3333, 0.5451], ["C", 0.5, 0.6667, 0.5451], ["C", 0.5, 0.1667, 0.5451], ["C", 0.6667, 0.5, 0.5451], ["C", 0.8333, 0.8333, 0.5451], ["C", 0.6667, 1.0, 0.5451], ["C", 0.8333, 0.3333, 0.5451], ["C", 0.0, 0.6667, 0.5451], ["C", 0.0, 0.1667, 0.5451], ["Si", 0.1667, 0.5, 0.5026], ["Si", 0.3333, 0.8333, 0.5026], ["Si", 0.1667, 1.0, 0.5026], ["Si", 0.3333, 0.3333, 0.5026], ["Si", 0.5, 0.6667, 0.5026], ["Si", 0.5, 0.1667, 0.5026], ["Si", 0.6667, 0.5, 0.5026], ["Si", 0.8333, 0.8333, 0.5026], ["Si", 0.6667, 1.0, 0.5026], ["Si", 0.8333, 0.3333, 0.5026], ["Si", 0.0, 0.6667, 0.5026], ["Si", 0.0, 0.1667, 0.5026], ["C", 0.1667, 0.6667, 0.4884], ["C", 0.3333, 0.0, 0.4884], ["C", 0.1667, 0.1667, 0.4884], ["C", 0.3333, 0.5, 0.4884], ["C", 0.5, 0.8333, 0.4884], ["C", 0.5, 0.3333, 0.4884], ["C", 0.6667, 0.6667, 0.4884], ["C", 0.8333, 0.0, 0.4884], ["C", 0.6667, 0.1667, 0.4884], ["C", 0.8333, 0.5, 0.4884], ["C", 0.0, 0.8333, 0.4884], ["C", 0.0, 0.3333, 0.4884], ["Si", 0.1667, 0.6667, 0.446], ["Si", 0.3333, 0.0, 0.446], ["Si", 0.1667, 0.1667, 0.446], ["Si", 0.3333, 0.5, 0.446], ["Si", 0.5, 0.8333, 0.446], ["Si", 0.5, 0.3333, 0.446], ["Si", 0.6667, 0.6667, 0.446], ["Si", 0.8333, 0.0, 0.446], ["Si", 0.6667, 0.1667, 0.446], ["Si", 0.8333, 0.5, 0.446], ["Si", 0.0, 0.8333, 0.446], ["Si", 0.0, 0.3333, 0.446], ["C", 1.0, 0.5, 0.432], ["C", 0.1667, 0.8333, 0.432], ["C", 0.0, 0.0, 0.432], ["C", 0.1667, 0.3333, 0.432], ["C", 0.3333, 0.6667, 0.432], ["C", 0.3333, 0.1667, 0.432], ["C", 0.5, 0.5, 0.432], ["C", 0.6667, 0.8333, 0.432], ["C", 0.5, 1.0, 0.432], ["C", 0.6667, 0.3333, 0.432], ["C", 0.8333, 0.6667, 0.432], ["C", 0.8333, 0.1667, 0.432], ["Si", 1.0, 0.5, 0.3894], ["Si", 0.1667, 0.8333, 0.3894], ["Si", 0.0, 0.0, 0.3894], ["Si", 0.1667, 0.3333, 0.3894], ["Si", 0.3333, 0.6667, 0.3894], ["Si", 0.3333, 0.1667, 0.3894], ["Si", 0.5, 0.5, 0.3894], ["Si", 0.6667, 0.8333, 0.3894], ["Si", 0.5, 1.0, 0.3894], ["Si", 0.6667, 0.3333, 0.3894], ["Si", 0.8333, 0.6667, 0.3894], ["Si", 0.8333, 0.1667, 0.3894], ["C", 0.1667, 0.6667, 0.3753], ["C", 0.3333, 0.0, 0.3753], ["C", 0.1667, 0.1667, 0.3753], ["C", 0.3333, 0.5, 0.3753], ["C", 0.5, 0.8333, 0.3753], ["C", 0.5, 0.3333, 0.3753], ["C", 0.6667, 0.6667, 0.3753], ["C", 0.8333, 0.0, 0.3753], ["C", 0.6667, 0.1667, 0.3753], ["C", 0.8333, 0.5, 0.3753], ["C", 0.0, 0.8333, 0.3753], ["C", 0.0, 0.3333, 0.3753], ["H", 0.1667, 0.6667, 0.3512], ["H", 0.3333, 0.0, 0.3512], ["H", 0.1667, 0.1667, 0.3512], ["H", 0.3333, 0.5, 0.3512], ["H", 0.5, 0.8333, 0.3512], ["H", 0.5, 0.3333, 0.3512], ["H", 0.6667, 0.6667, 0.3512], ["H", 0.8333, 0.0, 0.3512], ["H", 0.6667, 0.1667, 0.3512], ["H", 0.8333, 0.5, 0.3512], ["H", 0.0, 0.8333, 0.3512], ["H", 0.0, 0.3333, 0.3512], ["Si", 0.9994, 0.4972, 0.0025], ["Si", 0.1733, 0.8417, 0.9991], ["Si", 0.0003, 0.0027, 0.9986], ["Si", 0.17, 0.3444, 0.9991], ["Si", 0.3382, 0.6746, 0.9996], ["Si", 0.3345, 0.1709, 0.0019], ["Si", 0.5003, 0.5021, 0.0013], ["Si", 0.6687, 0.8297, 0.998], ["Si", 0.501, 0.0053, 0.0], ["Si", 0.6695, 0.3366, 0.0006], ["Si", 0.8481, 0.6691, 0.9984], ["Si", 0.8334, 0.1662, 0.9989], ["C", 0.1681, 0.6704, 0.0134], ["C", 0.3357, 0.0048, 0.0148], ["C", 0.1673, 0.1719, 0.0127], ["C", 0.3369, 0.5066, 0.0145], ["C", 0.5054, 0.839, 0.0132], ["C", 0.5009, 0.3358, 0.0144], ["C", 0.6728, 0.6657, 0.0129], ["C", 0.8338, 0.9992, 0.0127], ["C", 0.6687, 0.169, 0.0144], ["C", 0.8352, 0.5007, 0.0153], ["C", 0.0056, 0.8399, 0.0133], ["C", 0.0009, 0.3314, 0.0148], ["Si", 0.1669, 0.6677, 0.0562], ["Si", 0.3334, 0.0005, 0.0569], ["Si", 0.1661, 0.1675, 0.0561], ["Si", 0.3337, 0.5013, 0.0566], ["Si", 0.5015, 0.8347, 0.056], ["Si", 0.5003, 0.3337, 0.0569], ["Si", 0.6681, 0.6664, 0.0559], ["Si", 0.833, 0.9995, 0.0558], ["Si", 0.6672, 0.1669, 0.0565], ["Si", 0.8332, 0.4999, 0.057], ["Si", 0.0006, 0.8343, 0.056], ["Si", 0.0, 0.3321, 0.0567], ["C", 0.1667, 0.5, 0.0706], ["C", 0.3333, 0.8333, 0.0706], ["C", 0.1667, 1.0, 0.0706], ["C", 0.3333, 0.3333, 0.0706], ["C", 0.5, 0.6667, 0.0706], ["C", 0.5, 0.1667, 0.0706], ["C", 0.6667, 0.5, 0.0706], ["C", 0.8333, 0.8333, 0.0706], ["C", 0.6667, 1.0, 0.0706], ["C", 0.8333, 0.3333, 0.0706], ["C", 0.0, 0.6667, 0.0706], ["C", 0.0, 0.1667, 0.0706], ["Si", 0.1667, 0.5, 0.1131], ["Si", 0.3333, 0.8333, 0.1131], ["Si", 0.1667, 1.0, 0.1131], ["Si", 0.3333, 0.3333, 0.1131], ["Si", 0.5, 0.6667, 0.1131], ["Si", 0.5, 0.1667, 0.1131], ["Si", 0.6667, 0.5, 0.1131], ["Si", 0.8333, 0.8333, 0.1131], ["Si", 0.6667, 1.0, 0.1131], ["Si", 0.8333, 0.3333, 0.1131], ["Si", 0.0, 0.6667, 0.1131], ["Si", 0.0, 0.1667, 0.1131], ["C", 0.1667, 0.6667, 0.1273], ["C", 0.3333, 0.0, 0.1273], ["C", 0.1667, 0.1667, 0.1273], ["C", 0.3333, 0.5, 0.1273], ["C", 0.5, 0.8333, 0.1273], ["C", 0.5, 0.3333, 0.1273], ["C", 0.6667, 0.6667, 0.1273], ["C", 0.8333, 0.0, 0.1273], ["C", 0.6667, 0.1667, 0.1273], ["C", 0.8333, 0.5, 0.1273], ["C", 0.0, 0.8333, 0.1273], ["C", 0.0, 0.3333, 0.1273], ["Si", 0.1667, 0.6667, 0.1697], ["Si", 0.3333, 0.0, 0.1697], ["Si", 0.1667, 0.1667, 0.1697], ["Si", 0.3333, 0.5, 0.1697], ["Si", 0.5, 0.8333, 0.1697], ["Si", 0.5, 0.3333, 0.1697], ["Si", 0.6667, 0.6667, 0.1697], ["Si", 0.8333, 0.0, 0.1697], ["Si", 0.6667, 0.1667, 0.1697], ["Si", 0.8333, 0.5, 0.1697], ["Si", 0.0, 0.8333, 0.1697], ["Si", 0.0, 0.3333, 0.1697], ["C", 1.0, 0.5, 0.1837], ["C", 0.1667, 0.8333, 0.1837], ["C", 0.0, 0.0, 0.1837], ["C", 0.1667, 0.3333, 0.1837], ["C", 0.3333, 0.6667, 0.1837], ["C", 0.3333, 0.1667, 0.1837], ["C", 0.5, 0.5, 0.1837], ["C", 0.6667, 0.8333, 0.1837], ["C", 0.5, 1.0, 0.1837], ["C", 0.6667, 0.3333, 0.1837], ["C", 0.8333, 0.6667, 0.1837], ["C", 0.8333, 0.1667, 0.1837], ["Si", 1.0, 0.5, 0.2263], ["Si", 0.1667, 0.8333, 0.2263], ["Si", 0.0, 0.0, 0.2263], ["Si", 0.1667, 0.3333, 0.2263], ["Si", 0.3333, 0.6667, 0.2263], ["Si", 0.3333, 0.1667, 0.2263], ["Si", 0.5, 0.5, 0.2263], ["Si", 0.6667, 0.8333, 0.2263], ["Si", 0.5, 1.0, 0.2263], ["Si", 0.6667, 0.3333, 0.2263], ["Si", 0.8333, 0.6667, 0.2263], ["Si", 0.8333, 0.1667, 0.2263], ["C", 0.1667, 0.6667, 0.2405], ["C", 0.3333, 0.0, 0.2405], ["C", 0.1667, 0.1667, 0.2405], ["C", 0.3333, 0.5, 0.2405], ["C", 0.5, 0.8333, 0.2405], ["C", 0.5, 0.3333, 0.2405], ["C", 0.6667, 0.6667, 0.2405], ["C", 0.8333, 0.0, 0.2405], ["C", 0.6667, 0.1667, 0.2405], ["C", 0.8333, 0.5, 0.2405], ["C", 0.0, 0.8333, 0.2405], ["C", 0.0, 0.3333, 0.2405], ["H", 0.1667, 0.6667, 0.2645], ["H", 0.3333, 0.0, 0.2645], ["H", 0.1667, 0.1667, 0.2645], ["H", 0.3333, 0.5, 0.2645], ["H", 0.5, 0.8333, 0.2645], ["H", 0.5, 0.3333, 0.2645], ["H", 0.6667, 0.6667, 0.2645], ["H", 0.8333, 0.0, 0.2645], ["H", 0.6667, 0.1667, 0.2645], ["H", 0.8333, 0.5, 0.2645], ["H", 0.0, 0.8333, 0.2645], ["H", 0.0, 0.3333, 0.2645], ["O", 0.4075, 0.3352, 0.9065], ["N", 0.1822, 0.3688, 0.9601], ["N", 0.5298, 0.3216, 0.8062], ["N", 0.514, 0.5098, 0.8574], ["N", 0.4719, 0.3047, 0.6945], ["N", 0.9275, 0.319, 0.8019], ["O", 0.3961, 0.848, 0.8977], ["Al", 0.2264, 0.5395, 0.7299], ["Al", 0.0122, 0.8376, 0.8726], ["N", 0.3352, 0.6099, 0.7655], ["Al", 0.6512, 0.1848, 0.8751], ["O", 0.909, 0.6529, 0.8719], ["Al", 0.7429, 0.5028, 0.9427], ["O", 0.252, 0.3832, 0.8056], ["N", 0.5004, 0.8595, 0.7006], ["N", 0.8171, 0.1815, 0.6593], ["Al", 0.5953, 0.7691, 0.7873], ["Si", 0.83, 0.7853, 0.6839], ["O", 0.637, 0.8264, 0.8652], ["Si", 0.5788, 0.454, 0.8865], ["Al", 0.391, 0.4851, 0.7808], ["Al", 0.7503, 0.9453, 0.7336], ["Al", 0.3235, 0.333, 0.9445], ["Al", 0.0611, 0.996, 0.7281], ["N", 0.6184, 0.8051, 0.6556], ["Si", 0.8452, 0.5037, 0.8547], ["O", 0.5604, 0.599, 0.7994], ["Si", 0.3497, 0.8548, 0.7158], ["O", 0.0638, 0.3708, 0.7465], ["O", 0.9116, 0.6186, 0.7574], ["N", 0.6833, 0.3471, 0.6549], ["O", 0.3254, 0.982, 0.6977], ["N", 0.9939, 0.8296, 0.7015], ["O", 0.151, 0.8082, 0.6516], ["Al", 0.4731, 0.6567, 0.8735], ["Si", 0.0828, 0.1131, 0.8399], ["Al", 0.3397, 0.716, 0.9256], ["Si", 0.2435, 0.9219, 0.7759], ["Al", 0.1076, 0.4918, 0.8856], ["N", 0.9509, 0.9618, 0.8578], ["N", 0.3449, 0.062, 0.9081], ["O", 0.3324, 0.1753, 0.9626], ["Si", 0.3226, 0.7455, 0.7814], ["N", 0.7623, 0.1035, 0.8542], ["N", 0.8266, 0.5286, 0.8163], ["Al", 0.6177, 0.5017, 0.8234], ["Al", 0.7636, 0.3263, 0.7974], ["N", 0.1379, 0.6097, 0.9205], ["Al", 0.583, 0.0993, 0.758], ["N", 0.6679, 0.3327, 0.9617], ["N", 0.8564, 0.018, 0.9091], ["O", 0.4972, 0.4817, 0.6521], ["O", 0.1434, 0.9449, 0.7541], ["Al", 0.5565, 0.5962, 0.7264], ["Si", 0.9195, 0.9484, 0.7896], ["Al", 0.068, 0.2952, 0.7855], ["N", 0.6748, 0.3762, 0.8693], ["N", 0.0038, 0.3303, 0.9126], ["N", 0.7026, 0.3235, 0.7591], ["O", 0.1882, 0.8747, 0.8654], ["Si", 0.9942, 0.0015, 0.9252], ["N", 0.0478, 0.1121, 0.8023], ["N", 0.1606, 0.742, 0.7904], ["O", 0.9414, 0.8102, 0.7986], ["Si", 0.6586, 0.1768, 0.949], ["O", 0.9927, 0.4957, 0.652], ["Al", 0.2835, 0.3997, 0.8464], ["N", 0.4649, 0.4163, 0.7504], ["N", 0.7171, 0.6189, 0.7042], ["O", 0.1927, 0.3307, 0.6533], ["Si", 0.4545, 0.7117, 0.6771], ["N", 0.7285, 0.1047, 0.7337], ["Al", 0.1548, 0.6546, 0.6705], ["O", 0.6639, 0.8013, 0.962], ["Si", 0.8369, 0.3501, 0.6705], ["Si", 0.3481, 0.9473, 0.88], ["Al", 0.4567, 0.1396, 0.6737], ["O", 0.6238, 0.1174, 0.7981], ["N", 0.2683, 0.1854, 0.8544], ["O", 0.9969, 0.0077, 0.9614], ["N", 0.6681, 0.5659, 0.9147], ["O", 0.306, 0.1185, 0.6514], ["O", 0.1523, 0.1495, 0.915], ["Al", 0.0488, 0.7331, 0.938], ["Si", 0.3695, 0.2494, 0.7262], ["O", 0.9137, 0.9726, 0.7523], ["Si", 0.3405, 0.027, 0.9465], ["O", 0.3, 0.0284, 0.8034], ["O", 0.9914, 0.4732, 0.9664], ["O", 0.5131, 0.0298, 0.6526], ["N", 0.3829, 0.9027, 0.7561], ["Al", 0.6294, 0.4647, 0.6762], ["N", 0.8069, 0.1606, 0.9608], ["N", 0.6963, 0.1702, 0.9126], ["O", 0.472, 0.8205, 0.8059], ["O", 0.9518, 0.4336, 0.86], ["O", 0.8194, 0.6852, 0.6524], ["N", 0.4794, 0.0573, 0.8538], ["O", 0.4857, 0.4879, 0.963], ["O", 0.011, 0.8625, 0.9133], ["N", 0.8817, 0.6605, 0.961], ["Al", 0.1485, 0.9543, 0.6738], ["N", 0.4939, 0.0363, 0.9612], ["O", 0.7569, 0.9101, 0.8001], ["O", 0.3493, 0.6896, 0.9637], ["N", 0.8744, 0.432, 0.7046], ["O", 0.4612, 0.6535, 0.9139], ["N", 0.313, 0.6631, 0.653], ["O", 0.6293, 0.765, 0.7482], ["Al", 0.33, 0.3696, 0.6792], ["Si", 0.7968, 0.9705, 0.8713], ["Al", 0.5903, 0.997, 0.828], ["Al", 0.6727, 0.9875, 0.6768], ["Al", 0.5882, 0.6525, 0.9383], ["Si", 0.967, 0.6723, 0.7909], ["O", 0.434, 0.1706, 0.7502], ["Al", 0.9263, 0.2702, 0.8401], ["Si", 0.2854, 0.1712, 0.893], ["O", 0.0799, 0.2606, 0.8521], ["Si", 0.55, 0.3274, 0.7682], ["Si", 0.8542, 0.1717, 0.9225], ["O", 0.0145, 0.9795, 0.6532], ["O", 0.8011, 0.9214, 0.6967], ["N", 0.1995, 0.1759, 0.7137], ["N", 0.1979, 0.6831, 0.7111], ["Al", 0.8993, 0.6203, 0.7186], ["Al", 0.4065, 0.1563, 0.8286], ["N", 0.3922, 0.5515, 0.7019], ["Al", 0.8549, 0.3094, 0.7364], ["N", 0.1975, 0.8727, 0.9602], ["N", 0.2769, 0.5459, 0.8655], ["Si", 0.0855, 0.4424, 0.9418]]}, "definitions": "The barrier for holes is the channel's valence edge less the insulator's, and that for electrons is the insulator's conduction edge less the channel's. By our own rule, the glass's valence edge passes over one filled level for every 20 anions, which in oxides usually puts it 0.2 to 0.7 eV under the highest, and with nitrogen can put it further. Its conduction edge passes over up to as many empty levels that are spread over fewer than ten atoms.", "run_times": ["r²SCAN and HSE06 on the channel's crystal (8 atoms): 8 s on 16 vCPUs (Intel Xeon).", "melt, quench and vibrations of the glass with PET-MAD, 6 runs (130 atoms): 3,363 to 4,250 s each on 4 vCPUs (AMD EPYC).", "r²SCAN relaxation of the glass in the DFT code, 6 runs (130 atoms): 141 to 482 s each on 16 vCPUs (AMD EPYC, Intel Xeon).", "levels of the glass in the DFT code, once with HSE06 and twice with dielectric-dependent PBE0, 6 runs (130 atoms): 267 to 592 s each on 16 vCPUs (Intel Xeon).", "melt and quench of the insulator on the channel with PET-MAD, 10 runs (300 atoms): 1,216 to 1,930 s each on 16 vCPUs (AMD EPYC, Intel Xeon).", "r²SCAN relaxation of the stack in the DFT code, 10 runs (396 atoms): 212 to 589 s each on 16 vCPUs (Intel Xeon)."]}